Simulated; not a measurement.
{"material": "amorphous Si₅₉Ge₃₂B₉ oxide", "family": "silicate glasses and oxynitrides", "design": {"base": "Si", "second": "B", "second_percent": 9, "third": "Ge", "third_percent": 32, "fourth": null, "fourth_percent": 0, "nitrogen": 0}, "nominal_atomic_percent": {"B": 3.05, "Ge": 10.83, "O": 66.16, "Si": 19.97}, "method": "The learned potential PET-MAD-S 1.6 cooled 6 melts of about 100 atoms (starting temperature 4400 to 4500 K) at 120 K/ps, with its pressure corrected to DFT's, to 45% of their starting temperature, and then to 300 K in a few ps. r²SCAN+rVV10 then relaxed each glass's atoms and volume at 0 K. Springs kept the hot anions from pairing. So fast a quench leaves more disorder than a real glass has, and the composition may really crystallise or unmix. VASP then calculated the cells in r²SCAN+rVV10 at one k-point, without spin. A cell counts as relaxed if no force is over 0.15 eV/Å. A learned potential proposes how the ions follow a strain or a field, and directions in which it slides are pinned. That can leave one cell's modulus a fifth too high. The moduli are Voigt's averages, an upper bound. Neighbours are counted within 1.32 times the cation's usual distance to its three nearest anions, and their means are over the cations. The mean bond length averages each kind of bond's median. The formation energy is from the elements' crystals and molecules, whose runs had their own cutoff and k-meshes, with no correction. The electrons' responses are plain r²SCAN's. The spectrum is of independent electrons on a finer mesh, with the empty bands raised by HSE06's shift. Tauc's line is fitted where α is 30,000 to 200,000 per cm, and no gap is given where it ends well below the cells' lowest transitions. The index is at 633 nm, from ε∞ in a finite field, with that spectrum's dispersion.", "check_against_measurements": {"summary": "Against measurements on dense films and bulk glasses of oxides and oxynitrides, this method's mean error, and its root-mean-square error in a change, were: density 1% low and 5% (45 cases); Young's modulus 18% low and 21% (29 cases); index 1% high and 3% (34 cases); dielectric constant κ 3% low and 37% (76 cases); Tauc gap 13% low and 23% (31 cases, and 1 with no value). Over amorphous materials of all sorts, they were 1% high and 2% for 50 bond lengths, and 1% high and 13% for 53 coordination numbers. No formation energy or thermal conductivity was compared.", "properties": {"density": {"bar": "met", "least_change_taken_as_resolved": "12%"}, "Young's modulus": {"bar": "missed, with an error in a change of 21% (23% among films), against a bar of 11% and 64% for predicting no change", "least_change_taken_as_resolved": "26%"}, "refractive index": {"bar": "missed, with an error in a change of 4.1% among films, against a bar of 3.5% and 19% for predicting no change", "least_change_taken_as_resolved": "7%"}, "dielectric constant κ": {"bar": "missed, with an error in a change of 37% (45% among films), against a bar of 15% and 90% for predicting no change", "least_change_taken_as_resolved": "57%"}, "Tauc gap": {"bar": "missed, with an error in a change of 23%, against a bar of 9% and 39% for predicting no change", "least_change_taken_as_resolved": "26%"}, "mean bond length": {"bar": "missed, with an error in a change of 2.7% among films, against a bar of 2% and 22% for predicting no change", "least_change_taken_as_resolved": "4%"}, "mean coordination number": {"bar": "missed, with an error in a change of 13% (15% among films), against a bar of 10% and 69% for predicting no change", "least_change_taken_as_resolved": "17%"}}}, "density_g_per_cm3": {"mean": 2.716, "standard_error": 0.048, "cells": 6}, "youngs_modulus_gpa": {"mean": 55.754, "standard_error": 2.881, "cells": 6}, "refractive_index": {"mean": 1.52, "standard_error": 0.012, "cells": 4}, "static_dielectric_constant": {"mean": 4.385, "standard_error": 0.08, "cells": 4}, "tauc_gap_ev": {"mean": 5.979, "standard_error": 0.211, "cells": 4}, "mean_coordination": {"mean": 3.916, "standard_error": 0.021, "cells": 6}, "mean_bond_length_angstrom": {"mean": 1.645, "standard_error": 0.004, "cells": 6}, "formation_energy_ev_per_atom": {"mean": -2.514, "standard_error": 0.007, "cells": 6}, "reuss_lower_bound_on_youngs_modulus_gpa": 45.945, "neighbours": {"B": {"O": {"number": 3.0, "median_distance_angstrom": 1.369}}, "Ge": {"O": {"number": 4.015, "median_distance_angstrom": 1.746}}, "O": {"B": {"number": 0.136, "median_distance_angstrom": 1.369}, "Ge": {"number": 0.657, "median_distance_angstrom": 1.746}, "Si": {"number": 1.209, "median_distance_angstrom": 1.621}}, "Si": {"O": {"number": 4.0, "median_distance_angstrom": 1.621}}}, "spectrum": {"note": "Near and below the gap it includes the defect states that so fast a quench leaves.", "photon_energy_ev": [5.0, 5.5, 6.0, 6.5, 7.0, 7.5, 8.0, 8.5, 9.0], "epsilon_2": [0.001, 0.019, 0.027, 0.088, 0.197, 0.402, 0.63, 0.807, 0.878]}, "notes_on_the_results": {"remarks": ["HSE06's highest filled and lowest empty levels at Γ, which may be a defect's, lie 6.18, 5.92, 5.04, 4.65 eV apart in the cells. It puts the six levels on each side of the gap 1.36 eV further apart, on average, than r²SCAN does.", "Tauc's line is fitted to the cells' mean r²SCAN spectrum of independent electrons, raised by that much, where α is 30,000 to 200,000 cm⁻¹. α first reaches 10,000 cm⁻¹ at 6.35 eV and 100,000 cm⁻¹ at 7.65 eV.", "The cells' own indices are 1.497, 1.543, 1.537, 1.501, and those cells' mean density is 2.721 g/cm³."]}, "run_times": ["melt and quench on the learned potential PET-MAD-S 1.6 (with VASP's single points, to correct its pressure), 6 runs (98 to 103 atoms): 6,222 to 13,692 s each on 4 vCPUs (AMD EPYC).", "r²SCAN+rVV10 relaxation in VASP, 6 runs (98 to 103 atoms): 489 to 1,273 s each on 16 vCPUs (AMD EPYC, Intel Xeon).", "r²SCAN response to a field in VASP, 4 runs (98 to 103 atoms): 2,041 to 2,635 s each on 16 vCPUs (AMD EPYC).", "r²SCAN+rVV10 force constants in VASP, 4 runs (98 to 103 atoms): 999 to 2,065 s each on 16 vCPUs (AMD EPYC).", "r²SCAN+rVV10 elastic constants in VASP, 6 runs (98 to 103 atoms): 1,487 to 3,022 s each on 16 vCPUs (AMD EPYC, Intel Xeon).", "HSE06 levels in VASP, 4 runs (98 to 103 atoms): 219 to 275 s each on 16 vCPUs (AMD EPYC).", "r²SCAN optical spectrum in VASP, 4 runs (98 to 103 atoms): 737 to 1,140 s each on 16 vCPUs (AMD EPYC).", "r²SCAN response to a field in VASP (again, by damped steps, as the Born charges had missed their sum rule) (100 atoms): 3,167 s on 16 vCPUs (AMD EPYC)."]}